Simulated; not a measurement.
{"formula": "PbIn2S4", "space_group": "Pnma", "property": "surface energy and band edges", "of": {"face": "(1 0 0)", "termination": "Pb, with S at 0.48 Å beneath it as cut"}, "method": {"name": "r²SCAN on a slab, with HSE06 for the band edges that are marked so", "program": "dft", "known_error": "In our tests on ten faces, ionisation energies were on average 0.4 eV off in HSE06 and 0.8 in r²SCAN, and up to 1.1 and 1.7 too low (MgO), and seven faces' affinities 0.3 and 0.4 eV off on average, and up to 0.9 and 1.2; the surface energy is untested."}, "notes": ["The cut parts a slightly buckled plane of atoms, and a face that ends in the whole plane can have very different values.", "The cut breaks 15.1 Pb–S (3.09 to 3.13 Å) and 3.8 In–S (2.71 Å) bonds per nm², besides 3.8 Pb–S (3.56 Å) contacts, for the two new faces together.", "The slab is bare and stoichiometric. A learned potential (PET-OMat) chose its cut and starting positions, from which r²SCAN relaxed it, with its middle held. A reconstruction may have been missed.", "The remaining notes are on the crystal's structure and ground state.", "With spin–orbit coupling a gap in r²SCAN is usually too narrow, so it needn't be nearer the real one than the gap without."], "caution": "Some of these results are doubtful; see the notes after them.", "structure": {"cell": {"a": 11.902, "b": 3.867, "c": 13.746}, "sites": [["Pb", "4c", 0.2541, 0.25, 0.1621], ["In", "4c", 0.0689, 0.25, 0.3872], ["In", "4c", 0.0802, 0.25, 0.9018], ["S", "4c", 0.0882, 0.25, 0.5724], ["S", "4c", 0.2946, 0.25, 0.8363], ["S", "4c", 0.3768, 0.25, 0.528], ["S", "4c", 0.4629, 0.25, 0.2807]], "relaxed_in": "r²SCAN", "starting_structure": "a measured one from the Crystallography Open Database", "slab": {"atoms": 56, "thickness_A": 23.8, "surface_cell": {"a": 3.87, "b": 13.75, "gamma": 90.0}}}, "values": {"surface_energy_J_per_m2": 0.4, "ionisation_energy_eV": 5.43, "electron_affinity_eV": 3.69, "ionisation_energy_hse06_eV": 5.67, "electron_affinity_hse06_eV": 3.52, "gap_at_face_eV": 1.73, "tensile_surface_stress_averaged_over_directions_N_per_m": 0.5, "outer_atoms_move_out_from_slab_middle_A": {"Pb": 0.34}}, "ground_state": {"method": "r²SCAN", "program": "dft", "energy_above_hull_meV_per_atom": 0, "magnetic_order": "none"}, "notes_on_the_results": {"notes": ["Relaxing forms new Pb–S bonds of 2.66 Å in place of severed ones.", "It moves Pb atoms by up to 1.8 Å, so the values are of a face that has rearranged, and may no longer end as it was cut.", "The values leave out spin–orbit coupling, which takes the crystal's gap from 1.73 to 1.61 eV, and can move both band edges.", "Another cut of this face gives 0.4 J/m².", "The remaining notes are on the crystal's structure and ground state.", "The crystal's relaxation moved far from the starting structure.", "Learned potentials relaxed some other structures of this formula and put them higher, and DFT didn't calculate them, so one may still be lower.", "Spin–orbit coupling narrows the gap in r²SCAN little, if at all. In our tests on such compounds of Pb, Bi or Po, that gap was typically 20 to 30% narrower than HSE06's, which may itself be too wide."]}, "run_times": {"this_property": ["The learned potential PET-OMat, first guess at the structure, which DFT may not use (28 atoms): 10 s on 4 vCPUs (AMD EPYC).", "The learned potential PET-OMat, screening and relaxations of candidate slabs, 3 runs (at most 128 atoms): from 60 s (1 face) to 9.1 min (13 faces) on 16 vCPUs, summing to 12 min.", "r²SCAN relaxation in a fixed cell, 9 runs (cell with vacuum): from 13 s (28 atoms, 10 k-points, 7 steps) to 4.4 min (112 atoms, 3 k-points, 12 steps) on 16 vCPUs, summing to 10 min.", "r²SCAN single point, 9 runs (28 atoms): from 19 s (4 k-points, cell with vacuum) to 78 s (12 k-points, cell with vacuum) on 4 vCPUs (Intel Xeon), summing to 7.1 min.", "r²SCAN single point, 13 runs: from 11 s (56 atoms, 18 k-points) to 13 min (168 atoms, 21 k-points, cell with vacuum) on 16 vCPUs, summing to 29 min.", "r²SCAN single point with band energies, 4 runs (12 k-points, cell with vacuum): from 40 s (56 atoms, bands at 21 k-points) to 1.9 min (84 atoms, bands at 15 k-points) on 16 vCPUs (AMD EPYC), summing to 4.5 min.", "r²SCAN single point with band energies, 2 runs (28 atoms, bands at 1 k-point): 26 s (12 k-points) and 34 s (24 k-points) on 4 vCPUs (Intel Xeon).", "HSE06 single point with band energies (28 atoms, 24 k-points, bands at 7 k-points): 53 s on 32 vCPUs (Intel Xeon).", "HSE06 single point, 4 runs (cell with vacuum): from 27 s (28 atoms, 4 k-points) to 85 s (56 atoms, 4 k-points) on 16 vCPUs (AMD EPYC), summing to 3.7 min.", "Together these used 17 vCPU-hours.", "These runs were for 5 cuts of its faces together."]}}